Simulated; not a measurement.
{"formula": "Y2Ag2GeSi", "space_group": "P-6m2", "property": "Bader charges", "method": {"name": "r²SCAN, with Bader's analysis of the density", "program": "our DFT code", "known_error": "In our tests on over 100 crystals, our DFT code's and VASP's mean charges of an element differed by 0.01 e in the median, and by about 0.3 e at most, in perchlorates, where our DFT code's match a calculation with all the electrons."}, "notes": ["Sites are numbered by element in the order of the structure's list, and are given only where an element's atoms differ by 0.05 e or more.", "A Bader charge is not an oxidation state: in a salt it's usually smaller, and in an alloy it also counts how the atoms share the space.", "Our own script averages the atoms' charges, and gives any maximum of the density on a bond between two like atoms of a non-metal or metalloid to those atoms.", "Electrons between the atoms, as in an electride, count as an atom's unless the density has a maximum there."], "structure": {"cell": {"a": 4.396, "c": 7.533}, "sites": [["Y", "2g", 0, 0, 0.2487], ["Ag", "1c", "1/3", "2/3", 0], ["Ag", "1f", "2/3", "1/3", 0.5], ["Ge", "1d", "1/3", "2/3", 0.5], ["Si", "1e", "2/3", "1/3", 0]], "relaxed_in": "r²SCAN", "starting_structure": "a calculated one from the Open Quantum Materials Database"}, "values": {"mean_charges_e": {"Y": 1.75, "Ag": -0.73, "Ge": -1.04, "Si": -0.99}, "charges_of_unlike_sites_e": {"Ag1": -0.78, "Ag2": -0.68}, "mean_basin_volumes_Å3": {"Y": 16.0, "Ag": 22.3, "Ge": 24.9, "Si": 24.4}}, "ground_state": {"method": "r²SCAN", "program": "our DFT code", "energy_above_hull_meV_per_atom": 67, "magnetic_order": "none"}, "run_times": {"this_property": ["Our DFT code, r²SCAN single point with Bader charges (6 atoms, 847 k-points): 20 s on 4 vCPUs (Intel Xeon)."]}}